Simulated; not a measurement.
{"formula": "Pb2Mn2CrO9", "space_group": "P-1", "property": "infrared spectrum", "method": {"name": "r²SCAN+U (U = 1.7 eV on Mn and 1 eV on Cr), from the harmonic vibrations at Γ and the Born charges, with those charges from Berry phases, and with the electronic permittivity in HSE06", "program": "dft", "known_error": "In our tests of r²SCAN on 200 measured infrared and Raman lines of 41 crystals, half of the frequencies were within 1.6% and nine in ten within 7%, soft ones worst, but no intensity was compared with a measurement; none of those tests was on a magnet."}, "notes": ["In our tests HSE06's electronic permittivity was 5% below the measured one in MnO, and 7 to 25% below PBEsol+U's in four oxides.", "By symmetry, the optical modes are 42Ag, seen in Raman spectra alone; and 39Au, seen in infrared spectra alone.", "Only a few kinds of bond are examined in naming a mode's motion, so it may also stretch others.", "The lines are at their harmonic, transverse frequencies. Stability away from Γ wasn't calculated. Intensities are areas, averaged over directions and for a mole of the formula as it's written. A relative one has the largest as 100, and is null where symmetry forbids the line. Only the main shares of the kinetic energy are given.", "The values leave out spin–orbit coupling.", "The remaining notes are on the crystal's structure and ground state.", "In our tests on oxides, the gap in r²SCAN with a U missed measured ones by 0.5 eV on average, and was about as often too wide as too narrow.", "r²SCAN+U can choose the wrong magnetic order, or give one to a crystal that really has none."], "caution": "Some of these results are doubtful; see the notes after them.", "values": {"infrared_active_lines": 39, "strongest_line_cm-1": 470, "its_intensity_km_per_mol": 1466, "total_intensity_km_per_mol": 12324, "highest_polar_longitudinal_frequency_cm-1": 977, "lines": [{"frequency_cm-1": 36, "symmetry": "Ag", "relative_intensity": null, "raman_active": true, "kinetic_energy": "Pb 98%"}, {"frequency_cm-1": 41, "symmetry": "Au", "relative_intensity": 3, "raman_active": false, "kinetic_energy": "Pb 77%"}, {"frequency_cm-1": 44, "symmetry": "Ag", "relative_intensity": null, "raman_active": true, "kinetic_energy": "Pb 98%"}, {"frequency_cm-1": 48, "symmetry": "Au", "relative_intensity": 1, "raman_active": false, "kinetic_energy": "Pb 70%"}, {"frequency_cm-1": 55, "symmetry": "Au", "relative_intensity": 1, "raman_active": false, "kinetic_energy": "Pb 61%, O 20%"}, {"frequency_cm-1": 64, "symmetry": "Ag", "relative_intensity": null, "raman_active": true, "kinetic_energy": "Pb 92%"}, {"frequency_cm-1": 71, "symmetry": "Ag", "relative_intensity": null, "raman_active": true, "kinetic_energy": "Pb 91%"}, {"frequency_cm-1": 75, "symmetry": "Au", "relative_intensity": 12, "raman_active": false, "kinetic_energy": "O 45%, Pb 29%, Cr 26%"}, {"frequency_cm-1": 80, "symmetry": "Au", "relative_intensity": 14, "raman_active": false, "kinetic_energy": "O 51%, Cr 30%", "motion": "shifts CrO₄ groups"}, {"frequency_cm-1": 80, "symmetry": "Ag", "relative_intensity": null, "raman_active": true, "kinetic_energy": "Pb 82%"}, {"frequency_cm-1": 84, "symmetry": "Ag", "relative_intensity": null, "raman_active": true, "kinetic_energy": "O 53%, Cr 23%, Pb 23%"}, {"frequency_cm-1": 97, "symmetry": "Au", "relative_intensity": 4, "raman_active": false, "kinetic_energy": "Pb 48%, Mn 28%, O 22%"}, {"frequency_cm-1": 102, "symmetry": "Au", "relative_intensity": 14, "raman_active": false, "kinetic_energy": "O 55%, Pb 29%"}, {"frequency_cm-1": 106, "symmetry": "Ag", "relative_intensity": null, "raman_active": true, "kinetic_energy": "O 49%, Pb 29%, Cr 22%"}, {"frequency_cm-1": 106, "symmetry": "Au", "relative_intensity": 16, "raman_active": false, "kinetic_energy": "Pb 44%, O 32%"}, {"frequency_cm-1": 115, "symmetry": "Au", "relative_intensity": 6, "raman_active": false, "kinetic_energy": "O 50%, Pb 38%"}, {"frequency_cm-1": 118, "symmetry": "Ag", "relative_intensity": null, "raman_active": true, "kinetic_energy": "Pb 69%, O 22%"}, {"frequency_cm-1": 133, "symmetry": "Ag", "relative_intensity": null, "raman_active": true, "kinetic_energy": "O 60%, Cr 31%", "motion": "shifts CrO₄ groups"}, {"frequency_cm-1": 138, "symmetry": "Ag", "relative_intensity": null, "raman_active": true, "kinetic_energy": "O 83%", "motion": "turns CrO₄ groups"}, {"frequency_cm-1": 140, "symmetry": "Au", "relative_intensity": 4, "raman_active": false, "kinetic_energy": "O 68%, Mn 16%"}, {"frequency_cm-1": 152, "symmetry": "Ag", "relative_intensity": null, "raman_active": true, "kinetic_energy": "O 86%", "motion": "turns CrO₄ groups"}, {"frequency_cm-1": 160, "symmetry": "Ag", "relative_intensity": null, "raman_active": true, "kinetic_energy": "O 85%", "motion": "turns CrO₄ groups"}, {"frequency_cm-1": 165, "symmetry": "Ag", "relative_intensity": null, "raman_active": true, "kinetic_energy": "O 59%, Mn 32%"}, {"frequency_cm-1": 166, "symmetry": "Au", "relative_intensity": 1, "raman_active": false, "kinetic_energy": "O 92%", "motion": "turns CrO₄ groups"}, {"frequency_cm-1": 176, "symmetry": "Au", "relative_intensity": 2, "raman_active": false, "kinetic_energy": "O 79%"}, {"frequency_cm-1": 199, "symmetry": "Au", "relative_intensity": 0, "raman_active": false, "kinetic_energy": "O 56%, Mn 43%"}, {"frequency_cm-1": 215, "symmetry": "Ag", "relative_intensity": null, "raman_active": true, "kinetic_energy": "Mn 64%, O 34%"}, {"frequency_cm-1": 250, "symmetry": "Ag", "relative_intensity": null, "raman_active": true, "kinetic_energy": "O 93%"}, {"frequency_cm-1": 252, "symmetry": "Ag", "relative_intensity": null, "raman_active": true, "kinetic_energy": "Mn 85%, O 15%"}, {"frequency_cm-1": 269, "symmetry": "Au", "relative_intensity": 2, "raman_active": false, "kinetic_energy": "O 72%, Mn 27%"}, {"frequency_cm-1": 303, "symmetry": "Ag", "relative_intensity": null, "raman_active": true, "kinetic_energy": "O 50%, Mn 49%"}, {"frequency_cm-1": 309, "symmetry": "Ag", "relative_intensity": null, "raman_active": true, "kinetic_energy": "O 51%, Mn 48%"}, {"frequency_cm-1": 319, "symmetry": "Au", "relative_intensity": 3, "raman_active": false, "kinetic_energy": "Mn 50%, O 49%"}, {"frequency_cm-1": 328, "symmetry": "Au", "relative_intensity": 5, "raman_active": false, "kinetic_energy": "Mn 55%, O 44%"}, {"frequency_cm-1": 339, "symmetry": "Ag", "relative_intensity": null, "raman_active": true, "kinetic_energy": "O 97%", "motion": "bends CrO₄ groups"}, {"frequency_cm-1": 340, "symmetry": "Au", "relative_intensity": 6, "raman_active": false, "kinetic_energy": "O 90%"}, {"frequency_cm-1": 345, "symmetry": "Au", "relative_intensity": 4, "raman_active": false, "kinetic_energy": "O 92%", "motion": "bends CrO₄ groups"}, {"frequency_cm-1": 350, "symmetry": "Ag", "relative_intensity": null, "raman_active": true, "kinetic_energy": "O 98%", "motion": "bends CrO₄ groups"}, {"frequency_cm-1": 361, "symmetry": "Au", "relative_intensity": 2, "raman_active": false, "kinetic_energy": "O 92%", "motion": "bends CrO₄ groups"}, {"frequency_cm-1": 366, "symmetry": "Ag", "relative_intensity": null, "raman_active": true, "kinetic_energy": "O 54%, Mn 45%"}, {"frequency_cm-1": 368, "symmetry": "Au", "relative_intensity": 2, "raman_active": false, "kinetic_energy": "O 83%, Cr 15%", "motion": "bends CrO₄ groups"}, {"frequency_cm-1": 376, "symmetry": "Ag", "relative_intensity": null, "raman_active": true, "kinetic_energy": "O 82%", "motion": "bends CrO₄ groups"}, {"frequency_cm-1": 388, "symmetry": "Au", "relative_intensity": 2, "raman_active": false, "kinetic_energy": "O 53%, Mn 43%"}, {"frequency_cm-1": 392, "symmetry": "Ag", "relative_intensity": null, "raman_active": true, "kinetic_energy": "O 59%, Mn 39%"}, {"frequency_cm-1": 394, "symmetry": "Au", "relative_intensity": 1, "raman_active": false, "kinetic_energy": "O 74%, Cr 16%", "motion": "bends CrO₄ groups"}, {"frequency_cm-1": 398, "symmetry": "Au", "relative_intensity": 41, "raman_active": false, "kinetic_energy": "O 78%, Mn 15%", "motion": "stretches Mn–O"}, {"frequency_cm-1": 401, "symmetry": "Au", "relative_intensity": 18, "raman_active": false, "kinetic_energy": "O 84%", "motion": "bends CrO₄ groups"}, {"frequency_cm-1": 401, "symmetry": "Ag", "relative_intensity": null, "raman_active": true, "kinetic_energy": "O 59%, Mn 38%", "motion": "stretches Mn–O"}, {"frequency_cm-1": 406, "symmetry": "Ag", "relative_intensity": null, "raman_active": true, "kinetic_energy": "O 77%", "motion": "bends CrO₄ groups"}, {"frequency_cm-1": 412, "symmetry": "Ag", "relative_intensity": null, "raman_active": true, "kinetic_energy": "O 82%, Cr 17%", "motion": "bends CrO₄ groups"}, {"frequency_cm-1": 448, "symmetry": "Ag", "relative_intensity": null, "raman_active": true, "kinetic_energy": "O 69%, Mn 31%", "motion": "stretches Mn–O"}, {"frequency_cm-1": 450, "symmetry": "Au", "relative_intensity": 33, "raman_active": false, "kinetic_energy": "O 90%", "motion": "stretches Mn–O"}, {"frequency_cm-1": 461, "symmetry": "Au", "relative_intensity": 65, "raman_active": false, "kinetic_energy": "O 76%, Mn 24%", "motion": "stretches Mn–O"}, {"frequency_cm-1": 464, "symmetry": "Ag", "relative_intensity": null, "raman_active": true, "kinetic_energy": "O 84%, Mn 16%", "motion": "stretches Mn–O"}, {"frequency_cm-1": 470, "symmetry": "Au", "relative_intensity": 100, "raman_active": false, "kinetic_energy": "O 82%, Mn 18%", "motion": "stretches Mn–O"}, {"frequency_cm-1": 472, "symmetry": "Ag", "relative_intensity": null, "raman_active": true, "kinetic_energy": "O 89%", "motion": "stretches Mn–O"}, {"frequency_cm-1": 485, "symmetry": "Ag", "relative_intensity": null, "raman_active": true, "kinetic_energy": "O 84%, Mn 16%", "motion": "stretches Mn–O"}, {"frequency_cm-1": 488, "symmetry": "Au", "relative_intensity": 82, "raman_active": false, "kinetic_energy": "O 86%", "motion": "stretches Mn–O"}, {"frequency_cm-1": 503, "symmetry": "Ag", "relative_intensity": null, "raman_active": true, "kinetic_energy": "O 85%", "motion": "stretches Mn–O"}, {"frequency_cm-1": 515, "symmetry": "Au", "relative_intensity": 36, "raman_active": false, "kinetic_energy": "O 94%", "motion": "stretches Mn–O"}, {"frequency_cm-1": 519, "symmetry": "Ag", "relative_intensity": null, "raman_active": true, "kinetic_energy": "O 87%", "motion": "stretches Mn–O"}, {"frequency_cm-1": 540, "symmetry": "Ag", "relative_intensity": null, "raman_active": true, "kinetic_energy": "O 93%", "motion": "stretches Mn–O"}, {"frequency_cm-1": 552, "symmetry": "Ag", "relative_intensity": null, "raman_active": true, "kinetic_energy": "O 88%", "motion": "stretches Mn–O"}, {"frequency_cm-1": 555, "symmetry": "Au", "relative_intensity": 0, "raman_active": false, "kinetic_energy": "O 90%", "motion": "stretches Mn–O"}, {"frequency_cm-1": 559, "symmetry": "Au", "relative_intensity": 25, "raman_active": false, "kinetic_energy": "O 83%, Mn 17%", "motion": "stretches Mn–O"}, {"frequency_cm-1": 587, "symmetry": "Ag", "relative_intensity": null, "raman_active": true, "kinetic_energy": "O 87%", "motion": "stretches Mn–O"}, {"frequency_cm-1": 591, "symmetry": "Au", "relative_intensity": 3, "raman_active": false, "kinetic_energy": "O 86%", "motion": "stretches Mn–O"}, {"frequency_cm-1": 615, "symmetry": "Ag", "relative_intensity": null, "raman_active": true, "kinetic_energy": "O 84%, Mn 16%", "motion": "stretches Mn–O"}, {"frequency_cm-1": 631, "symmetry": "Au", "relative_intensity": 25, "raman_active": false, "kinetic_energy": "O 89%", "motion": "stretches Mn–O"}, {"frequency_cm-1": 635, "symmetry": "Au", "relative_intensity": 5, "raman_active": false, "kinetic_energy": "O 88%", "motion": "stretches Mn–O"}, {"frequency_cm-1": 643, "symmetry": "Ag", "relative_intensity": null, "raman_active": true, "kinetic_energy": "O 97%", "motion": "stretches Mn–O"}, {"frequency_cm-1": 659, "symmetry": "Au", "relative_intensity": 75, "raman_active": false, "kinetic_energy": "O 74%, Mn 25%", "motion": "stretches Mn–O"}, {"frequency_cm-1": 683, "symmetry": "Ag", "relative_intensity": null, "raman_active": true, "kinetic_energy": "O 87%", "motion": "stretches Mn–O"}, {"frequency_cm-1": 840, "symmetry": "Au", "relative_intensity": 99, "raman_active": false, "kinetic_energy": "O 65%, Cr 35%", "motion": "stretches Cr–O antisymmetrically"}, {"frequency_cm-1": 846, "symmetry": "Ag", "relative_intensity": null, "raman_active": true, "kinetic_energy": "O 66%, Cr 33%", "motion": "stretches Cr–O antisymmetrically"}, {"frequency_cm-1": 855, "symmetry": "Ag", "relative_intensity": null, "raman_active": true, "kinetic_energy": "O 72%, Cr 28%", "motion": "stretches Cr–O antisymmetrically"}, {"frequency_cm-1": 876, "symmetry": "Au", "relative_intensity": 19, "raman_active": false, "kinetic_energy": "O 89%", "motion": "stretches Cr–O"}, {"frequency_cm-1": 907, "symmetry": "Ag", "relative_intensity": null, "raman_active": true, "kinetic_energy": "O 83%, Cr 17%", "motion": "stretches Cr–O"}, {"frequency_cm-1": 909, "symmetry": "Au", "relative_intensity": 63, "raman_active": false, "kinetic_energy": "O 67%, Cr 33%", "motion": "stretches Cr–O antisymmetrically"}, {"frequency_cm-1": 944, "symmetry": "Ag", "relative_intensity": null, "raman_active": true, "kinetic_energy": "O 72%, Cr 28%", "motion": "stretches Cr–O antisymmetrically"}, {"frequency_cm-1": 953, "symmetry": "Au", "relative_intensity": 46, "raman_active": false, "kinetic_energy": "O 76%, Cr 24%", "motion": "stretches Cr–O"}]}, "structure": {"cell": {"a": 5.018, "b": 7.582, "c": 10.391, "alpha": 91.49, "beta": 98.96, "gamma": 109.28}, "sites": [["Pb", "2i", -0.0114, 0.1072, 0.3231], ["Pb", "2i", 0.4004, 0.4626, 0.7613], ["Mn", "2i", 0.0983, 0.6955, -0.0015], ["Mn", "2i", 0.3034, 0.1055, 0.0065], ["Cr", "2i", 0.3115, 0.7348, 0.4511], ["O", "2i", 0.0509, 0.8268, 0.4353], ["O", "2i", 0.0548, 0.9066, 0.0958], ["O", "2i", 0.0792, 0.4859, 0.8963], ["O", "2i", 0.1906, 0.5146, 0.3946], ["O", "2i", 0.2412, 0.2867, 0.1091], ["O", "2i", 0.3295, 0.8904, 0.9028], ["O", "2i", 0.4528, 0.1525, 0.6347], ["O", "2i", 0.4546, 0.7618, 0.6088], ["O", "2i", 0.4677, 0.7283, 0.0897]], "relaxed_in": "r²SCAN+U (U = 1.7 eV on Mn and 1 eV on Cr)", "starting_structure": "a measured one from the Crystallography Open Database"}, "ground_state": {"method": "r²SCAN+U", "program": "dft", "energy_above_hull_meV_per_atom": 0, "magnetic_order": "ferromagnetic", "kind_of_order_is_decided_in_this_method": false}, "notes_on_the_results": {"notes": ["The second strongest line, at 840 cm⁻¹, is 99% as strong as the strongest, so a small error could make them change places.", "The Born charges, as means over directions and each element's atoms, are 3.71 for Pb, 4.03 for Mn, 3.19 for Cr and −2.08 for O. A line's dipole needn't follow from the mean Born charges, since their principal values run from 3.06 to 4.37 for Pb, from 1.66 to 5.85 for Mn and from −4.17 to −0.41 for O.", "The remaining notes are on the crystal's structure and ground state.", "The magnetic order is undecided, since the lowest states are too close to rank with confidence.", "The gap depends on the order: in r²SCAN+U and on the same k-points, another state, with opposed spins and no net moment, has a gap that is 0.27 eV wider."]}, "run_times": {"this_property": ["r²SCAN+U finite-difference Γ-point phonons with their ground state (28 atoms, 48 k-points, spin-polarised): 37 min on 16 vCPUs (Intel Xeon).", "r²SCAN+U single point with Berry-phase polarisation, 85 runs (28 atoms, 72 k-points, spin-polarised): 29 s to 1.8 min each on 16 vCPUs, summing to 86 min.", "HSE06 single point (28 atoms, 16 k-points, spin-polarised): 55 s on 16 vCPUs (AMD EPYC).", "HSE06 DFPT permittivity and Born charges with their ground state (28 atoms, 16 k-points, further k-points of its own for the field's response, spin-polarised): 11 min on 32 vCPUs (Intel Xeon).", "Together these used 39 vCPU-hours."]}}